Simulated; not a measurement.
{"material": "amorphous Sn₇₄Si₂₆ oxide", "nominal_atomic_percent": {"O": 66.67, "Si": 8.67, "Sn": 24.67}, "how_its_cells_were_made": "The learned potential PET-MAD-S 1.6 cooled 6 melts of about 102 atoms (starting temperature 3300 to 4100 K) at 73 to 90 K/ps, with its pressure corrected to DFT's, to 45% of their starting temperature, and then to 300 K in a few ps. VASP, in r²SCAN+rVV10 without spin, then relaxed each glass's atoms and volume at 0 K. Springs kept the hot anions from pairing. So fast a quench leaves more disorder than a real glass has, and the composition may really crystallise or unmix.", "cell": "Number 6 of 6. One cell's values scatter about the glass's.", "atoms_in_the_cell": {"O": 68, "Si": 9, "Sn": 25}, "structure": {"method": "A learned potential's quench, last relaxed in r²SCAN+rVV10 by our DFT code.", "cubic_cell_side_angstrom": 11.126, "positions_angstrom": {"O": [[4.71, 10.1, 2.96], [11.12, 0.72, 5.42], [10.99, 6.73, 5.92], [0.45, 6.37, 8.65], [3.04, 0.49, 3.74], [5.85, 6.74, 8.32], [9.04, 4.27, 10.69], [10.25, 7.96, 0.97], [3.91, 5.54, 4.28], [4.92, 11.04, 5.55], [8.66, 1.47, 9.53], [7.2, 3.33, 5.16], [1.96, 3.49, 4.77], [8.64, 0.72, 6.56], [10.02, 9.86, 8.06], [1.03, 3.8, 1.98], [5.79, 5.79, 0.62], [10.29, 10.13, 2.88], [0.23, 5.49, 0.01], [5.67, 8.24, 10.6], [8.97, 5.24, 5.02], [8.44, 4.27, 7.42], [9.59, 0.14, 0.75], [6.0, 0.92, 9.94], [7.01, 10.56, 1.61], [6.71, 6.43, 3.63], [9.26, 3.23, 2.93], [8.59, 5.7, 1.74], [8.67, 6.88, 9.63], [9.27, 7.37, 3.78], [4.15, 10.16, 8.29], [10.67, 1.85, 7.79], [8.06, 7.13, 6.74], [2.49, 1.43, 6.51], [2.95, 6.72, 10.37], [3.93, 4.64, 9.12], [1.42, 10.87, 8.43], [10.4, 2.63, 0.75], [7.56, 8.2, 2.03], [6.79, 9.94, 7.67], [7.69, 10.08, 10.03], [1.38, 11.12, 0.76], [2.58, 8.07, 4.23], [2.53, 3.52, 11.06], [6.62, 4.38, 9.54], [11.11, 5.53, 3.53], [0.72, 1.39, 2.82], [5.59, 2.17, 7.41], [7.27, 9.49, 4.63], [4.95, 8.23, 6.02], [8.38, 0.81, 3.55], [2.1, 9.02, 1.86], [0.31, 8.98, 10.02], [4.41, 7.58, 2.23], [0.57, 1.6, 10.12], [9.79, 2.92, 5.62], [2.15, 6.39, 2.19], [0.84, 3.74, 8.82], [3.78, 4.19, 2.17], [5.51, 1.5, 3.43], [7.6, 2.25, 1.15], [6.45, 4.07, 2.37], [3.24, 1.7, 1.37], [4.46, 10.24, 0.35], [1.02, 8.57, 7.42], [5.18, 3.12, 0.11], [3.43, 1.75, 8.97], [2.31, 6.33, 6.83]], "Si": [[0.43, 9.66, 8.48], [10.14, 6.25, 4.64], [8.54, 3.93, 5.83], [8.05, 6.82, 2.82], [4.7, 0.26, 4.02], [10.03, 1.49, 6.32], [2.77, 7.78, 2.65], [0.86, 7.0, 7.18], [3.8, 3.17, 0.91]], "Sn": [[4.86, 6.35, 9.98], [3.59, 7.03, 5.56], [1.93, 5.1, 9.81], [5.19, 5.62, 2.64], [6.83, 8.54, 6.26], [10.3, 4.56, 1.64], [7.66, 0.62, 0.04], [7.23, 2.52, 3.36], [5.72, 8.99, 1.41], [5.12, 2.93, 9.17], [8.34, 9.9, 3.09], [8.43, 10.94, 8.29], [9.91, 1.37, 2.41], [5.59, 10.03, 9.57], [3.12, 10.78, 1.72], [7.15, 4.17, 0.41], [1.6, 1.57, 4.67], [1.53, 1.72, 8.36], [1.24, 2.08, 0.82], [10.12, 2.85, 9.69], [10.47, 7.12, 10.31], [7.66, 5.89, 8.28], [4.27, 0.7, 7.24], [11.06, 9.73, 0.97], [2.02, 4.8, 3.35]]}}, "density": {"method": "The volume that VASP's r²SCAN+rVV10 gave after the learned potential's quench.", "known_error": "It was 4% from the measured density (root mean square) in 45 oxide glasses and dense films.", "g_per_cm3": 5.19}, "thermal_conductivity": {"method": "Calculated by the harmonic theory of Allen and Feldman, in r²SCAN+rVV10 without spin, by our plane-wave PAW DFT code. That relaxed the cell's atoms again at its volume, to 0.003 eV/Å, and found its force constants by perturbation theory, at 500 eV and Γ. They were interpolated to 4×4×4 wavevectors, with the long-ranged forces of the Born charges. A mode's diffusivity sums its couplings to the others by the heat flux, and we gave that sum's delta function a Gaussian's standard deviation of 1.2 meV, which is four spacings of the lower half of the modes. The modes have Bose–Einstein statistics, and the structure is frozen at every temperature. Anharmonicity, the long free paths of sound waves, any electrons' heat and a film's interfaces are left out.", "known_error": "It usually reads low, and it failed its check on films. For about 55 bulk oxide glasses at room temperature, it gave a median 0.8 of the measured value, and 0.65 to 1.1 for eight in ten. About a quarter of those were measured as diffusivities, which we multiplied by our own heat capacities. For 19 oxide and nitride films the median was 0.8 too, but that range was 0.5 to 1.6, and it predicted the changes between one laboratory's films no better than assuming none. In–Zn and In–Ga–Zn oxides read 0.45 to 0.75, and no oxide of Hf or Zr could be checked. Other temperatures are nearly unchecked, and the cold values can be much lower still, as Si₃N₄'s was at 100 K.", "at_300_k_w_per_m_k": 0.599, "along_x_y_and_z_at_300_k_w_per_m_k": [0.612, 0.619, 0.566], "by_temperature_w_per_m_k": {"100 K": 0.342, "150 K": 0.446, "200 K": 0.516, "250 K": 0.564, "300 K": 0.599, "400 K": 0.642, "500 K": 0.667, "600 K": 0.682}}, "dielectric_response": {"method": "Perturbation theory in r²SCAN+rVV10 by our DFT code, on a shifted 2×2×2 mesh, with the ions' part from the harmonic modes at Γ. One soft mode can dominate that part in a cell.", "known_error": "These weren't themselves checked against measurements. In 356 oxide cells both constants were a median 2% above those of a method in VASP, whose static constant erred by about 25% against measured oxides. That one was 1.6 to 1.8 times too high for five of nine films with much La or Zr, and only 0.4 to 0.6 of the four highest measured constants, those of Nb₂O₅, SrTa₂O₆, LaLuO₃ and a bismuth borate.", "electronic_dielectric_constant": 3.54, "static_dielectric_constant": 10.9, "mean_born_charges_e": {"O": -1.9, "Si": 3.44, "Sn": 3.93}}, "run_times": ["r²SCAN+rVV10 relaxation, perturbation theory with a field and Allen–Feldman sums in our DFT code (102 atoms): 600 s on 16 vCPUs (AMD EPYC)."]}